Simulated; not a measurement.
{"formula": "Y5Ni2Sb", "space_group": "I4/mcm", "property": "relaxed structure and formation energy", "method": {"name": "r²SCAN", "program": "dft", "known_error": "On alloys and other crystals with few anions or none in our tests, it missed measured formation enthalpies by 0.05 eV per atom and volumes by 1.5% on average. Its competing phases and elements may have used any of our builds. Put on one zero, their energies agreed within 0.13 meV per atom in nine of ten, but about one magnetic run in fifty ended in another state."}, "notes": ["A learned potential took the relaxation's first steps, and DFT finished it. No distortion of lower symmetry was looked for, except any that an order of spins or orbitals brings, so the crystal may be unstable against one.", "The values with spin–orbit coupling rest on a further run, with no atom moved. All the others leave it out.", "The hull is built from a list of measured and predicted phases of these elements, in the same method. Most of those were relaxed by a learned potential and then loosely by DFT, which in a few left the potential's cell as it was.", "In our tests the cohesive energies of 22 transition metals missed by 0.4 eV per atom on average, and a compound carries its elements' errors in proportion.", "The states at the Fermi level are averaged over about 0.1 eV.", "A label such as Y1 counts that element's sites, in the structure's order.", "The formation energy is relative to hcp Y (ferromagnetic in r²SCAN, unlike the real metal; the moments lower that metal by about 40 meV per Y atom), ferromagnetic fcc Ni and rhombohedral Sb.", "Our list of phases has no other structure of this formula, so none was compared.", "The relaxed crystal is itself among the listed phases, one from the Materials Project."], "values": {"formation_energy_eV_per_atom": -0.555, "energy_above_hull_meV_per_atom": 16, "cohesive_energy_eV_per_atom": 4.61, "band_gap_eV": 0.0, "states_at_fermi_level_per_eV_per_atom": 0.81, "unenhanced_sommerfeld_coefficient_mJ_per_K2_per_mol_of_atoms": 1.9, "density_g_per_cm3": 5.81, "volume_Å3_per_atom": 24.44, "magnetic_order": "none", "formation_energy_with_spin_orbit_eV_per_atom": -0.555, "band_gap_with_spin_orbit_eV": 0.0, "states_at_fermi_level_with_spin_orbit_per_eV_per_atom": 0.81, "dimensions_of_bonding": 3, "is_polar": false, "nearest_neighbours_Å": {"Ni–Ni": 2.84, "Y–Ni": 2.86, "Y–Sb": 3.26}, "neighbours": {"Y1": "4 Ni at 3.00 Å, 2 Sb at 3.32 Å and 8 Y at 3.42 Å", "Y2": "3 Ni (2 at 2.86 and 1 at 2.94 Å), 2 Sb at 3.26 Å and 5 Y at 3.40 to 3.64 Å", "Ni": "1 Ni at 2.84 Å and 8 Y (4 at 2.86, 2 at 2.94 and 2 at 3.00 Å)", "Sb": "10 Y (8 at 3.26 and 2 at 3.32 Å)"}, "lowest_mixture_of_other_formulas": [{"formula": "Y12Ni6Sb", "space_group": "Im-3", "share_of_atoms": 0.594, "formation_energy_eV_per_atom": -0.406, "structure_is_from": "Alexandria"}, {"formula": "Y5NiSb2", "space_group": "Pnma", "share_of_atoms": 0.375, "formation_energy_eV_per_atom": -0.849, "structure_is_by_analogy": true}, {"formula": "YNi", "space_group": "Pnma", "share_of_atoms": 0.031, "formation_energy_eV_per_atom": -0.374, "structure_is_from": "the Materials Project"}], "energy_above_that_mixture_meV_per_atom": 16}, "structure": {"cell": {"a": 7.671, "c": 13.292}, "sites": [["Y", "4c", 0, 0, 0], ["Y", "16l", 0.1565, 0.6565, 0.1368], ["Ni", "8h", 0.3692, 0.8692, 0], ["Sb", "4a", 0, 0, 0.25]], "relaxed_in": "r²SCAN", "before_relaxation": {"source": "a calculated one from the Materials Project", "space_group": "I4/mcm", "cell": {"a": 7.647, "c": 13.384}, "sites": [["Y", "4c", 0, 0, 0], ["Y", "16l", 0.1569, 0.6569, 0.1367], ["Ni", "8h", 0.3706, 0.8706, 0], ["Sb", "4a", 0, 0, 0.25]]}}, "notes_on_the_results": {"notes": ["No lower state came from starting with parallel spins."]}, "run_times": {"relaxation_and_ground_state": ["r²SCAN single point, 3 runs (16 atoms): from 19 s (5×5×5 k-mesh, light settings) to 33 s (3×3×3 k-mesh, spin-polarised) on 4 vCPUs (AMD EPYC), summing to 84 s.", "r²SCAN single point, 2 runs (16 atoms, 5×5×5 k-mesh, spin-polarised, light settings): 10 to 15 s each on 16 vCPUs (AMD EPYC).", "r²SCAN relaxation (16 atoms, 5×5×5 k-mesh, 4 steps): 13 s on 16 vCPUs (AMD EPYC).", "r²SCAN single point with band energies (16 atoms, 5×5×5 k-mesh, bands at 70 k-points): 18 s on 16 vCPUs (AMD EPYC).", "r²SCAN single point with density of states (16 atoms, 75 k-points, 600-point k-mesh for the density of states): 13 s on 16 vCPUs (AMD EPYC).", "r²SCAN+SOC single point with density of states (16 atoms, 75 k-points, 600-point k-mesh for the density of states): 39 s on 16 vCPUs (AMD EPYC).", "Together these used 34 vCPU-minutes."]}}